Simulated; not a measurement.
{"formula": "Zr2FeGa3", "space_group": "P6_3/mmc", "property": "orbital make-up of the electronic states", "method": {"name": "r²SCAN, with Löwdin's projections of the states", "program": "our DFT code", "known_error": "In our tests on 61 crystals, our DFT code and VASP agreed within 0.05 eV on a centre and 1 point on a share nine times in ten, but another choice of orbitals often changes a share by 10 to 60% of itself, and typically moves a centre by 0.1 eV, or by 0.3 for an early metal's d and 0.7 for a metal's p."}, "notes": ["Our DFT code projects the states on free atoms' orbitals, made orthogonal by Löwdin's method, and our own script averages over energy, so counts and shares are approximate.", "A shell's centre is the mean energy of the middle 80% of its filled states, over all its element's atoms, and its marks are the means around their 10% and 90% points. Its count includes its share of the bonds, so a formally empty shell has one too.", "Energies are from the Fermi level, and states are counted down to −12 eV, or −17 for Zr 4d, Ga 4s and Ga 4p. A shell may have gaps between its marks, so its centre is a mean and needn't be a level. Weight in a distant band can pull a mark far out, and the centre too.", "Densities of states are of both spins, and are converged to about 5%, except beside narrow peaks and in dips. Those at the Fermi level are averaged over about 0.1 eV, so beside a steep edge they take in its tail.", "The rest of the states lies in shells that aren't named, such as most elements' outer s, or in no orbital, as between the atoms. Most metals' empty p shells aren't projected on, so their neighbours' counts and shares take in part of that weight.", "The remaining notes are on the crystal's structure and ground state.", "r²SCAN puts the magnetic metals Cr, Fe and Co too low in energy beside many of their compounds, so one that has been made can seem unstable, most of all where that element is among its competing phases.", "r²SCAN can give a metal moments that are too large, or that the real one lacks, and can choose the wrong order."], "caution": "The crystal's structure or ground state is in some doubt; see the notes after the results.", "structure": {"cell": {"a": 5.222, "c": 8.373}, "sites": [["Zr", "4f", "1/3", "2/3", 0.0595], ["Fe", "2a", 0, 0, 0], ["Ga", "6h", 0.8318, 0.6636, 0.25]], "relaxed_in": "r²SCAN", "starting_structure": "a calculated one from the Alexandria database"}, "values": {"filled_shells": {"Zr 4d": {"electrons_per_atom": 3.1, "centre_eV": -1.77, "lower_mark_eV": -5.3, "upper_mark_eV": -0.3}, "Fe 3d": {"electrons_per_atom": 6.7, "centre_eV": -2.63, "lower_mark_eV": -4.0, "upper_mark_eV": -0.7}, "Ga 4s": {"electrons_per_atom": 1.0, "centre_eV": -7.14, "lower_mark_eV": -10.1, "upper_mark_eV": -2.7}, "Ga 4p": {"electrons_per_atom": 2.4, "centre_eV": -3.55, "lower_mark_eV": -8.2, "upper_mark_eV": -1.0}}, "states_at_the_fermi_level_per_eV_per_atom": 0.5, "mean_states_per_eV_per_atom_in_ranges_from_the_fermi_level": {"−1.5 to 0 eV": 0.76, "−0.3 to 0 eV": 0.49, "0 to 0.3 eV": 0.62, "0 to 1.5 eV": 0.57}, "shares_at_the_fermi_level_percent": {"Zr 4d": 55, "Fe 3d": 28, "Ga 4p": 11, "Ga 4s": 2, "the rest": 5}, "states_at_the_fermi_level_per_eV_per_atom_of_its_element": {"Zr 4d": 0.82, "Fe 3d": 0.85, "Ga 4s": 0.016, "Ga 4p": 0.11}}, "ground_state": {"method": "r²SCAN", "program": "our DFT code", "energy_above_hull_meV_per_atom": 57, "magnetic_order": "antiferromagnetic"}, "notes_on_the_results": {"notes": ["Within 1.5 eV of the Fermi level the density of states, per eV and atom and averaged over about 0.1 eV, is highest (1.05) at −0.45 eV. It stays above half of that from −2.78 to −0.18 eV, which reaches beyond those 1.5 eV. Within 1.5 eV of the Fermi level it is lowest (0.31) at the upper end of that range.", "The remaining notes are on the crystal's structure and ground state.", "A non-collinear magnetic order, of which none was calculated, is likely to be lower.", "In its magnetic order, a distortion strains the crystal by up to 0.3%, which is averaged out in the structure that is given."]}, "run_times": {"this_property": ["Our DFT code, r²SCAN single point with density of states (24 atoms, 140 k-points, 832-point k-mesh for the density of states, spin-polarised): 2.8 min on 16 vCPUs (Intel Xeon)."]}}